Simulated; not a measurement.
{"formula": "BaSn(SO4)2", "space_group": "P-3", "property": "spin–orbit splittings at the band edges", "method": {"name": "r²SCAN with spin–orbit coupling", "program": "dft", "known_error": "In our tests on 11 semiconductors with no atom heavier than tellurium, r²SCAN's split-off energies were typically 5% under the measured ones (in Carrier and Wei, arXiv:cond-mat/0403409), while its gaps are usually too narrow, and its spin splittings have had only one test against measurement (Sakano et al., arXiv:1205.3005)."}, "notes": ["The bands, and so the gap, were made self-consistent with spin–orbit coupling, with no atom moved.", "The crystal has an inversion, which with time reversal keeps every level twofold, so no band's spins are split.", "Coordinates of k are in the reciprocal axes of the conventional cell.", "The remaining notes are on the crystal's structure and ground state.", "The gap in r²SCAN is typically 20 to 30% too narrow, by our tests."], "structure": {"cell": {"a": 5.154, "c": 8.264}, "sites": [["Ba", "1a", 0, 0, 0], ["Sn", "1b", 0, 0, 0.5], ["S", "2d", "1/3", "2/3", 0.2274], ["O", "2d", "1/3", "2/3", 0.0482], ["O", "6g", 0.0926, 0.3704, 0.2849]], "relaxed_in": "r²SCAN", "starting_structure": "a calculated one from the Alexandria database"}, "values": {"r²SCAN_gap_without_the_coupling_eV": 4.22, "r²SCAN_gap_with_the_coupling_eV": 4.16, "valence_top_at": "near k = (0.67, −0.33, 0.42)", "conduction_bottom_at": "L", "valence_spin_splitting_meV": 0, "valence_spin_splitting_coefficient_α_eV_Å": 0, "conduction_spin_splitting_meV": 0, "conduction_spin_splitting_coefficient_α_eV_Å": 0}, "ground_state": {"method": "r²SCAN", "program": "dft", "energy_above_hull_meV_per_atom": 91, "magnetic_order": "none"}, "notes_on_the_results": {"notes": ["Without the coupling, neither edge is a threefold level that lies clear of the other bands, so no split-off energy is given."]}, "run_times": {"this_property": ["r²SCAN+SOC single point with band energies (12 atoms, 48 k-points, with a search for the band edges over many further k-points): 17 s on 16 vCPUs (AMD EPYC)."]}}